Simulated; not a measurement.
{"formula": "TmAs", "space_group": "Fm-3m", "property": "the band gap in LAK, TASK, mTASK or HLE17, semilocal stand-ins for a hybrid", "method": {"name": "a meta-GGA made for gaps, starting from the crystal as relaxed in r²SCAN", "program": "VASP 6.6.1", "settings": {"functional": "TASK"}, "run_in": "TASK", "in_general": "Each meta-GGA is self-consistent on the ground state's structure and magnetic order, without spin–orbit coupling. In our tests against measured gaps, mean errors for s–p semiconductors and wide-gap insulators were: TASK +0.1 and −0.5 eV, mTASK +0.4 and +0.5, LAK −0.2 and −2.4, HLE17 −0.3 and −1.7, and r²SCAN −0.6 and −2.5. All were low for oxides with empty d shells, and TASK averaged −0.7 in oxides and fluorides. VASP gives the levels, and our own scripts find the band edges. Any check in GPAW calls Libxc through a wrapper of our own for LAK and HLE17, and makes some of its PAW files afresh.", "caveats": ["Our PAW files hold the 4f electrons of Tm in the core, as those of a trivalent ion, so its 4f moments and levels are left out unless a method treats that shell by name."]}, "values": {"band_gap_in_TASK_in_eV": 0, "excess_of_the_least_direct_gap_over_the_band_gap_in_TASK_in_eV": null}, "structure": {"cell": {"a": 5.716}, "sites": [["Tm", "4a", 0, 0, 0], ["As", "4b", 0.5, 0.5, 0.5]], "relaxed_in": "r²SCAN", "starting_structure": "a measured one from the Crystallography Open Database"}, "notes_on_the_results": {"notes": ["Band gap in TASK, by VASP, on the structure that r²SCAN gave: none, as the valence and conduction bands overlap, by at least 0.23 eV. The valence bands' top is at Γ, and the conduction bands' bottom at X.", "Band gap in r²SCAN itself, by our DFT code in the ground state: none, so it is a metal."]}, "run_times": {"this_calculation": ["VASP, TASK ground state and band-edge search (2 atoms, 8×8×8 k-mesh): 57 s on 16 vCPUs (Intel Xeon)."]}}